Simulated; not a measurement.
{"formula": "Mg14ZrSn", "space_group": "Amm2", "property": "electric field gradients and quadrupole couplings", "method": {"name": "r²SCAN", "program": "dft", "known_error": "In our tests on 74 crystals, 83 quadrupole couplings of various elements lay typically 10% from the measured ones, and within 25% four times in five, though small ones can be far off."}, "notes": ["The gradients are for atoms at rest. Vzz is the tensor's principal value of largest size. A coupling is the size of eQVzz/h, for the isotope's tabulated quadrupole moment Q (Stone, IAEA, INDC(NDS)-0833, 2021). A site's number counts its element's sites in the structure's order.", "Spin–orbit coupling is left out, which can move the gradients at and beside Sn. In our tests it moved some heavy elements' by next to nothing, and Bi's in Bi₂Se₃ by over half."], "caution": "Some of these results are doubtful; see the notes after them.", "structure": {"cell": {"a": 10.335, "b": 6.223, "c": 11.123}, "sites": [["Mg", "2a", 0, 0, 0], ["Mg", "2a", 0, 0, 0.5004], ["Mg", "4c", 0.2488, 0, 0.1612], ["Mg", "4c", 0.2515, 0, 0.6632], ["Mg", "4d", 0, 0.2509, 0.2499], ["Mg", "4e", 0.5, 0.2475, 0.2503], ["Mg", "8f", 0.2489, 0.2455, 0.9131], ["Zr", "2b", 0.5, 0, 1.0013], ["Sn", "2b", 0.5, 0, 0.4982]], "relaxed_in": "r²SCAN", "starting_structure": "a calculated one from the Alexandria database"}, "values": {"sites": {"Mg1": {"Vzz_1e21_V_per_m2": 0.42, "asymmetry": 0.03, "Vzz_axis": "along a", "isotope": "25Mg", "quadrupole_coupling_size_MHz": 2.02, "highest_NQR_line_MHz": 0.605}, "Mg2": {"Vzz_1e21_V_per_m2": 0.32, "asymmetry": 0.14, "Vzz_axis": "along c", "isotope": "25Mg", "quadrupole_coupling_size_MHz": 1.54, "highest_NQR_line_MHz": 0.461}, "Mg3": {"Vzz_1e21_V_per_m2": -0.64, "asymmetry": 0.09, "Vzz_axis": "towards a neighbouring Zr", "isotope": "25Mg", "quadrupole_coupling_size_MHz": 3.07, "highest_NQR_line_MHz": 0.918}, "Mg4": {"Vzz_1e21_V_per_m2": 0.22, "asymmetry": 0.39, "Vzz_axis": "towards a neighbouring Sn", "isotope": "25Mg", "quadrupole_coupling_size_MHz": 1.05, "highest_NQR_line_MHz": 0.307}, "Mg5": {"Vzz_1e21_V_per_m2": 0.29, "asymmetry": 0.24, "Vzz_axis": "at 40° to its shortest bond (to Mg)", "isotope": "25Mg", "quadrupole_coupling_size_MHz": 1.42, "highest_NQR_line_MHz": 0.421}, "Mg6": {"Vzz_1e21_V_per_m2": -1.62, "asymmetry": 0.32, "Vzz_axis": "towards a neighbouring Zr", "isotope": "25Mg", "quadrupole_coupling_size_MHz": 7.79, "highest_NQR_line_MHz": 2.29}, "Mg7": {"Vzz_1e21_V_per_m2": -0.74, "asymmetry": 0.24, "Vzz_axis": "at 47° to its shortest bond (to Mg)", "isotope": "25Mg", "quadrupole_coupling_size_MHz": 3.55, "highest_NQR_line_MHz": 1.05}, "Zr": {"Vzz_1e21_V_per_m2": 1.46, "asymmetry": 0.95, "isotope": "91Zr", "quadrupole_coupling_size_MHz": 6.21, "highest_NQR_line_MHz": 1.66}, "Sn": {"Vzz_1e21_V_per_m2": -17.9, "asymmetry": 0.34}}}, "ground_state": {"method": "r²SCAN", "program": "dft", "energy_above_hull_meV_per_atom": 55, "magnetic_order": "none"}, "notes_on_the_results": {"notes": ["At Mg1, a coarser mesh of k-points changes the gradient by 13%.", "At Mg2, a coarser mesh of k-points changes the gradient by 23%.", "At Mg5, a coarser mesh of k-points changes the gradient by 12%.", "At Zr and Sn, a coarser mesh of k-points may change the gradient by up to a quarter, or by 0.04 × 10²¹ V/m² where it is small.", "Where the asymmetry is near 1, Vzz's sign and axis say little.", "The remaining notes are on the crystal's structure and ground state.", "Learned potentials relaxed some other structures of this formula and put them higher, and DFT didn't calculate them, so one may still be lower."]}, "run_times": {"this_property": ["r²SCAN single point with electric field gradients, 2 runs (16 atoms): 21 s (256 k-points) and 31 s (480 k-points) on 16 vCPUs (Intel Xeon)."]}}